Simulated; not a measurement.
{"formula": "Pr2O2Se", "space_group": "P-3m1", "property": "Seebeck coefficient against doping and temperature", "of": {"carriers": "electrons"}, "method": {"name": "Boltzmann equation at a constant relaxation time, on HSE06's bands without spin–orbit coupling, as our own script fitted them to its levels and r²SCAN's", "program": "Our DFT code and BoltzTraP2 26.3.1", "known_error": "In our only tests with gaps over 1 eV in r²SCAN, on three oxides and TiCoSb, whose gaps reach 2.2 eV, it fell short of all 14 measured coefficients, typically by a third. Those tests were with spin–orbit coupling."}, "notes": ["BoltzTraP2 interpolated the bands from 214 k-points that symmetry leaves distinct, and misses further points near the edges by about 1 meV.", "Each mass is that of one parabolic band with as many electrons and the same conductivity or Seebeck coefficient.", "The values without an axis are for grains of all orientations side by side.", "While one sign of carrier conducts, the coefficient depends on how the relaxation time changes with energy, and not on its length. The second set of values has scattering in proportion to the density of states, which in doped crystals missed measurements by more, nearly always falling short, and sometimes had the wrong sign.", "The highest power factor is sought among the dopings of 10¹⁷ to 10²¹ per cm³ that give the coefficient the carriers' own sign, and leave the Fermi level within 0.5 eV of the gap.", "Doping only moves the Fermi level in the static crystal's bands, which is crude at 10²¹ per cm³. Phonon drag and polarons are left out, and whether the crystal can be so doped or so heated isn't calculated.", "The remaining notes are on the crystal's structure and ground state.", "Pr is calculated as trivalent, with its 4f electrons held in the core, so their moment and levels are left out. Its PAW file is pslibrary's, regenerated with an added f projector that was set by agreement with VASP.", "Pr's filled 4f level can really lie above the anions' bands, and narrow the gap greatly.", "The gap in r²SCAN is usually too narrow, unless a real 4f level lies inside it."], "caution": "Some of these results are doubtful; see the notes after them.", "values": {"net_doping_per_cm3": [1e+18, 1e+19, 1e+20, 1e+21], "seebeck_coefficient_microvolt_per_K": {"300 K": [-488, -293, -120, -30], "600 K": [-579, -382, -194, -63], "900 K": [-635, -438, -245, -95]}, "seebeck_coefficient_with_scattering_by_density_of_states_microvolt_per_K": {"300 K": [-436, -244, -84, -6], "600 K": [-526, -330, -145, -14], "900 K": [-576, -379, -187, -30]}, "seebeck_coefficient_by_axis_microvolt_per_K": {"a": {"300 K": [-488, -292, -119, -29], "600 K": [-578, -381, -192, -59], "900 K": [-632, -435, -242, -89]}, "c": {"300 K": [-489, -294, -121, -35], "600 K": [-583, -385, -198, -72], "900 K": [-643, -445, -254, -108]}}, "conductivity_over_relaxation_time_1e18_per_ohm_m_s": {"300 K": [0.046, 0.46, 4.4, 35], "600 K": [0.043, 0.43, 4.2, 34], "900 K": [0.04, 0.4, 4.0, 32]}, "conductivity_over_relaxation_time_by_axis_1e18_per_ohm_m_s": {"a": {"300 K": [0.05, 0.5, 4.9, 38], "600 K": [0.047, 0.47, 4.6, 36], "900 K": [0.044, 0.44, 4.3, 34]}, "c": {"300 K": [0.037, 0.36, 3.6, 31], "600 K": [0.035, 0.35, 3.5, 30], "900 K": [0.034, 0.34, 3.3, 29]}}, "fermi_level_above_the_conduction_band_bottom_eV": {"300 K": [-0.08, -0.02, 0.07, 0.33], "600 K": [-0.22, -0.1, 0.04, 0.32], "900 K": [-0.38, -0.2, -0.01, 0.3]}, "conductivity_mass_in_electron_masses": {"300 K": [0.62, 0.62, 0.64, 0.8], "600 K": [0.65, 0.65, 0.67, 0.82], "900 K": [0.7, 0.7, 0.71, 0.87]}, "seebeck_mass_in_electron_masses": {"300 K": [0.96, 0.96, 0.97, 1.0], "600 K": [0.97, 0.97, 0.98, 1.1], "900 K": [1.0, 1.0, 1.0, 1.1]}, "highest_power_factor_over_relaxation_time_1e10_W_per_m_K2_s": {"300 K": 6.4, "600 K": 17, "900 K": 31}, "doping_at_that_power_factor_per_cm3": {"300 K": 8e+19, "600 K": 2e+20, "900 K": 4e+20}, "seebeck_coefficient_at_that_power_factor_microvolt_per_K": {"300 K": -137, "600 K": -139, "900 K": -137}, "gap_of_these_bands_eV": 3.15}, "structure": {"cell": {"a": 4.047, "c": 7.104}, "sites": [["Pr", "2d", "1/3", "2/3", 0.288], ["O", "2d", "1/3", "2/3", 0.6256], ["Se", "1a", 0, 0, 0]], "relaxed_in": "r²SCAN", "starting_structure": "a measured one from the Crystallography Open Database"}, "ground_state": {"method": "r²SCAN", "program": "our DFT code", "energy_above_hull_meV_per_atom": 0, "magnetic_order_without_4f_moments": "none"}, "notes_on_the_results": {"notes": ["The bands are r²SCAN's, corrected by a fit to HSE06's own levels at 60 k-points. Near the edges the fit misses a point that is left out of it by about 1 meV, on average.", "The bands have a gap of 3.15 eV, against a gap of 2.53 eV in r²SCAN. The 4f electrons of Pr are held in the core. That leaves out their moments, which would scatter the carriers, and their levels, which may lie in the gap and trap them.", "Within 0.3 eV of their bottom, the conduction bands have minima at K (2 valleys). Valleys with a barrier of under 15 meV between them count as one.", "These bands leave out spin–orbit coupling, which our DFT code can't give with the PAW files that we made to hold 4f in the core. It would change the coefficient wherever it splits or moves a band's edge. In VASP's r²SCAN, the bands have a gap of 2.39 eV with it, and a gap of 2.54 eV without.", "The remaining notes are on the crystal's structure and ground state.", "Learned potentials relaxed some other structures of this formula and put them higher, and DFT didn't calculate them, so one may still be lower."]}, "run_times": {"this_property": ["Our DFT code, r²SCAN single point with band energies, 5 runs (5 atoms, 144 k-points): from 6 s (bands at 12 k-points) to 12 s (bands at 89 k-points) on 4 vCPUs (Intel Xeon), summing to 49 s.", "Gaussian-process model of a hybrid's correction to the bands, 3 runs: 1 s each on 4 vCPUs (AMD EPYC), summing to 3 s.", "Our DFT code, HSE06 single point with band energies, 2 runs (5 atoms, 75 k-points, light settings): 93 s (bands at 28 k-points) and 2.6 min (bands at 20 k-points) on 16 vCPUs (AMD EPYC).", "BoltzTraP2, band interpolation and Boltzmann transport (5 atoms, 4 bands, 214 irreducible k-points): 6 s on 4 vCPUs (AMD EPYC).", "BoltzTraP2, band interpolation and search for valleys (5 atoms, 4 bands, 214 irreducible k-points): 4 s on 4 vCPUs (AMD EPYC).", "Together these used 71 vCPU-minutes."]}}